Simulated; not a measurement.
{"formula": "Co3Ni2Rh2", "space_group": "C2/m", "property": "Bader charges", "method": {"name": "r²SCAN, with Bader's analysis of the density", "program": "our DFT code", "known_error": "In our tests on over 100 crystals, our DFT code's and VASP's mean charges of an element differed by 0.01 e in the median, and by about 0.3 e at most, in perchlorates, where our DFT code's match a calculation with all the electrons."}, "notes": ["A Bader charge is not an oxidation state: in a salt it's usually smaller, and in an alloy it also counts how the atoms share the space.", "Our own script averages the atoms' charges, and gives any maximum of the density on a bond between two like atoms of a non-metal or metalloid to those atoms.", "Electrons between the atoms, as in an electride, count as an atom's unless the density has a maximum there.", "The remaining notes are on the crystal's structure and ground state.", "r²SCAN puts the magnetic metals Cr, Fe and Co too low in energy beside many of their compounds, so one that has been made can seem unstable, most of all where that element is among its competing phases.", "r²SCAN can give a metal moments that are too large, or that the real one lacks, and can choose the wrong order."], "caution": "The crystal's structure or ground state is in some doubt; see the notes after the results.", "structure": {"cell": {"a": 8.045, "b": 3.594, "c": 5.776, "beta": 98.34}, "sites": [["Co", "2a", 0, 0, 0], ["Co", "4i", 0.2859, 0, 0.855], ["Ni", "4i", 0.1465, 0, 0.4286], ["Rh", "4i", 0.427, 0, 0.2785]], "relaxed_in": "r²SCAN", "starting_structure": "a calculated one from the Alexandria database"}, "values": {"mean_charges_e": {"Co": 0.25, "Ni": 0.04, "Rh": -0.42}, "mean_basin_volumes_Å3": {"Co": 10.5, "Ni": 10.7, "Rh": 14.8}}, "ground_state": {"method": "r²SCAN", "program": "our DFT code", "energy_above_hull_meV_per_atom": 29, "magnetic_order": "ferromagnetic"}, "notes_on_the_results": {"notes": ["The remaining notes are on the crystal's structure and ground state.", "The ground state leaves out spin–orbit coupling, which is strong on Rh, and can change or remove the moments, and with them the order and any gap."]}, "run_times": {"this_property": ["Our DFT code, r²SCAN single point with Bader charges (7 atoms, 1,296 k-points, spin-polarised): 79 s on 16 vCPUs (AMD EPYC)."]}}